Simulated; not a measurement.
{"formula": "CdCr2Se4", "space_group": "Fd-3m", "property": "relaxed structure and ground state", "method": {"name": "revPBE", "program": "dft", "in_general": "The crystal is relaxed with density functional theory in a plane-wave PAW code, using revPBE, a GGA functional, with spin. DFT starts from a learned potential's guess (PET-MAD or PET-OMat) where that lies near the starting structure, and from the starting structure too where the guess goes far. A few collinear magnetic orders are tried wherever a moment survives, and the relaxation keeps the starting symmetry unless such an order lowers it. All this is at 0 K, for perfectly ordered crystals, without zero-point energy, spin–orbit coupling, a Hubbard U or long-range dispersion forces."}, "structure": {"origin_choice": 2, "cell": {"a": 10.955}, "sites": [["Cd", "8a", 0.125, 0.125, 0.125], ["Cr", "16d", 0.5, 0.5, 0.5], ["Se", "32e", 0.2657, 0.2657, 0.2657]], "relaxed_in": "revPBE", "starting_structure": "a measured one from the Crystallography Open Database", "before_relaxation": {"space_group": "Fd-3m", "origin_choice": 2, "cell": {"a": 10.74}, "sites": [["Cd", "8a", 0.125, 0.125, 0.125], ["Cr", "16d", 0.5, 0.5, 0.5], ["Se", "32e", 0.2644, 0.2644, 0.2644]]}}, "values": {"volume_Å3_per_atom": 23.48, "density_g_per_cm3": 5.38, "formation_energy_eV_per_atom": -0.551, "band_gap_eV": 0.52, "least_direct_gap_eV": 0.63, "magnetic_order": "ferromagnetic", "net_spin_moment_μB_per_formula_unit": 6.0, "largest_atomic_spin_moment_μB": 2.91}, "measured": ["Measured at an unlisted temperature: a = 10.740 Å (Raccah et al., Journal of Applied Physics, 1966; COD 9012053). The relaxed volume is 6.1% larger. In the measured cell, the relaxed fractional coordinates put every atom within 0.03 Å of its measured place."], "notes_on_the_results": {"notes": ["Relaxed CdCr₂Se₄: space group Fd-3m, 14 atoms in the primitive cell, 23.48 Å³ per atom, 5.38 g/cm³", "Neighbours: Cd has 4 Se at 2.67 Å [CdSe₄ tetrahedron]. Cr has 6 Se at 2.58 Å [CrSe₆ octahedron, angles 82 to 98°]. Se has 3 Cr at 2.58 Å and 1 Cd at 2.67 Å. The shortest Cr–Cr distance is 3.87 Å.", "Formation energy: −0.551 eV per atom, from hcp Cd (space group P6_3/mmc), antiferromagnetic bcc Cr (space group Im-3m) and trigonal Se (space group P3_121).", "Magnetism: ferromagnetic, with a net moment of 6.00 μB per formula unit (μ₀M = 0.425 T). The moments within atomic spheres, whose radii are about 0.4 of each atom's shortest bond and so grow with it, are Cr 2.91, Se −0.10 μB.", "This is the lowest state found from six collinear starts. On the structure relaxed from parallel spins, rougher runs with fewer k-points give the states these energies in meV per Cr, by the share of Cr–Cr pairs that are opposed: parallel, 0; 1/4 at 3.87 Å and half at 6.71 Å, +17.6; 1/3 at 3.87 Å and 2/3 at 6.71 Å, +22; 2/3 at 3.87 Å and 1/3 at 6.71 Å, +52. With each relaxed and with the full k-points, the best other state lies 17.3 meV per Cr higher. The gap depends on that small lead: on the k-points of the final runs in revPBE, the opposed order at +17.3 meV per Cr has a gap about 0.3 eV wider than this one's. The list leaves out further states, from +62 up.", "Band gap (revPBE): 0.52 eV, from the top of the valence bands at a point near k = (0.29, 0.29, 0) in the majority spin to the bottom of the conduction bands at Γ in the other. At their nearest, the two edges' k-points lie 0.23 Å⁻¹ apart. The least direct gap within one spin is 0.63 eV, at Γ. Here k is in the reciprocal axes of the conventional cell."]}, "run_times": {"this_calculation": ["revPBE single point, 9 runs: from 6 s (14 atoms, 4×4×4 k-mesh, light settings) to 2.4 min (28 atoms, 32 k-points, spin-polarised, light settings) on 4 vCPUs (Intel Xeon), summing to 8.6 min.", "revPBE single point (28 atoms, 64 k-points, spin-polarised): 54 s on 16 vCPUs (Intel Xeon).", "revPBE relaxation (14 atoms, 4×4×4 k-mesh, spin-polarised, 5 steps): 89 s on 4 vCPUs (Intel Xeon).", "revPBE relaxation (28 atoms, 64 k-points, spin-polarised, 4 steps): 7.0 min on 16 vCPUs (Intel Xeon).", "revPBE single point with band energies (14 atoms, 128 k-points, bands at 33 k-points, spin-polarised): 27 s on 16 vCPUs (Intel Xeon).", "revPBE single point with band energies (14 atoms, 128 k-points, bands at 16 k-points, spin-polarised): 71 s on 4 vCPUs (Intel Xeon).", "Together these used 3.0 vCPU-hours."]}}